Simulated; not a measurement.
{"formula": "Y2Sc4C3Bi3", "space_group": "C2/c", "property": "plasma frequency and Fermi velocity", "method": {"name": "r²SCAN", "program": "The DFT code and BoltzTraP2 26.3.1", "known_error": "In our tests on 28 metals, its plasma frequencies missed the measured ones by 13% in the median and were mostly too high, most of all in the magnets Fe and FeSn, at 1.7 and 2.6 times the measured."}, "notes": ["BoltzTraP2 interpolated the bands from 2566 irreducible k-points. The sums over the Fermi surface are at 300 K, without spin–orbit coupling. The plasma frequency is Drude's, unscreened. All electrons are taken to have one mean free path λ, which isn't calculated. Correlations that make electrons heavier are left out."], "structure": {"cell": {"a": 10.621, "b": 6.134, "c": 15.247, "beta": 103.41}, "sites": [["Y", "8f", 0.0515, 0.0821, 0.9082], ["Sc", "8f", 0.1092, 0.4146, 0.0777], ["Sc", "8f", 0.225, 0.4179, 0.4223], ["C", "4c", 0.25, 0.25, 0], ["C", "8f", 0.0867, 0.26, 0.5], ["Bi", "4e", 0, 0.5464, 0.25], ["Bi", "8f", 0.1861, 0.1019, 0.2504]], "relaxed_in": "r²SCAN", "starting_structure": "a calculated one from the Open Quantum Materials Database"}, "values": {"plasma_frequency_eV": 2.99, "rms_fermi_velocity_1e5_m_per_s": 4.76, "resistivity_times_mean_free_path_1e-16_ohm_m2": 31.1, "lowest_plasma_frequency_eV": 0.86, "highest_plasma_frequency_eV": 3.67, "resistivity_times_mean_free_path_along_best_axis_1e-16_ohm_m2": 21.4, "resistivity_times_mean_free_path_along_worst_axis_1e-16_ohm_m2": 203}, "ground_state": {"method": "r²SCAN", "program": "dft", "energy_above_hull_meV_per_atom": 77, "magnetic_order": "none"}, "notes_on_the_results": {"notes": ["The plasma frequency is 3.67 eV along b, 3.56 along a and 0.86 normal to the ab plane, with a root mean square of 2.99. On their own k-mesh, these sums have 0.30 states per eV and atom at the Fermi level.", "The resistivity times λ is 21.4 × 10⁻¹⁶ Ω m² along b, 22.3 along a and 203 normal to the ab plane, with a harmonic mean of 31.1."]}, "run_times": {"this_property": ["r²SCAN single point with band energies, 11 runs (24 atoms, 96 k-points): from 63 s (bands at 57 k-points) to 6.5 min (bands at 855 k-points) on 16 vCPUs, summing to 32 min.", "BoltzTraP2, band interpolation and Boltzmann transport, 5 runs (24 atoms, 8 bands): from 3 s (57 irreducible k-points) to 45 s (2,566 irreducible k-points) on 4 vCPUs (AMD EPYC), summing to 64 s.", "Together these used 8.6 vCPU-hours."]}}